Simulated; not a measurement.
{"material": "amorphous In₁₂Se₈₈", "family": "infrared chalcogenide glasses", "design": {"base": "Se", "second": "In", "second_percent": 12, "third": null, "third_percent": 0, "fourth": null, "fourth_percent": 0}, "nominal_atomic_percent": {"In": 12.0, "Se": 88.0}, "method": "One cell of this glass. A learned potential (a NEP) made a melt of about 100 atoms at 1400 K. The DFT code then cooled it on r²SCAN+rVV10's own forces, from 1200 to 300 K at 14 K/ps under 0.3 GPa, at Γ, with large-core PAW datasets, a cutoff of 300 eV, a smearing of 0.15 eV, steps of 10 fs and a loose convergence of the electrons. It then relaxed the atoms and the volume at 0 K, with its usual datasets. One cell's values scatter about the glass's. The load was chosen to bring six trial glasses near their measured densities when a learned potential cooled them. So fast a quench leaves more disorder than a real glass has, and the composition may really crystallise or unmix. The DFT code calculated the cells in r²SCAN+rVV10 at Γ, without spin. A cell counts as relaxed if no force is over 0.15 eV/Å. A learned potential proposes how the ions follow a strain or a field, and directions in which it slides are pinned. That can leave one cell's modulus a fifth too high. The moduli are Voigt's averages, an upper bound. Neighbours are counted within 0.4 Å of the sum of their covalent radii but not across four-membered rings, and their means are over the atoms. The mean bond length averages each kind of bond's median. The formation energy is from the elements' crystals, in the same build and at the same cutoff but on their own k-meshes, with no correction. The electrons' responses are plain r²SCAN's. ε∞ and the Born charges are by perturbation theory, on a shifted 2×2×2 mesh. The spectrum is the DFT code's, of independent electrons on a 2×2×2 mesh, with the empty bands raised by HSE06's shift. Tauc's line is fitted where α is 100,000 to 400,000 per cm. The index is at 1550 nm, from that spectrum alone. The index leaves out the defects' absorption, below the Tauc gap or under 0.25 eV in r²SCAN. From that cut up to the foot of the range of Tauc's fit, or to 0.2 eV above the cut if that is higher, ε₂ is capped by a curve of Tauc's form, (1 − cut/E)², which is scaled to meet the spectrum there, so that ε₂ falls to zero with no step. That shape is a choice. The cut, and the share of ε₂ that the cap keeps, are the whole glass's. A nearly gapless cell's index can be a fifth from the others'. The gap between a cell's HSE06 levels is left out where its gap at Γ in r²SCAN+rVV10 is under 0.25 eV, as such a cell may have a lower state with spin.", "check_against_measurements": "None of these values has been checked against measurements.", "atoms_in_the_cell": {"In": 12, "Se": 88}, "density_g_per_cm3": 4.612, "youngs_modulus_gpa": null, "mean_coordination": 2.38, "mean_bond_length_angstrom": 2.474, "formation_energy_ev_per_atom": -0.087, "refractive_index": 2.713, "tauc_gap_ev": 1.488, "bulk_modulus_gpa": null, "shear_modulus_gpa": null, "hse06_gap_between_levels_at_gamma_ev": null, "failures": ["It gave no response to a field. Its gap in r²SCAN is under 0.25 eV, at Γ or on a 2×2×2 mesh, which is too narrow for a response to a field."], "structure_relaxed_by_dft": {"cubic_cell_side_angstrom": 14.419, "positions_angstrom": {"In": [[8.047, 10.621, 1.905], [1.939, 13.733, 2.511], [12.655, 5.716, 11.802], [4.279, 10.678, 1.737], [5.814, 4.146, 2.293], [9.376, 3.899, 14.066], [2.889, 9.718, 11.702], [7.684, 13.658, 7.007], [11.644, 2.224, 11.119], [8.77, 6.808, 2.891], [8.95, 3.313, 4.438], [13.614, 9.283, 12.863]], "Se": [[12.313, 8.28, 7.954], [4.404, 11.555, 10.772], [7.12, 5.334, 4.285], [6.505, 3.226, 9.729], [1.027, 13.131, 6.095], [5.297, 3.22, 13.093], [6.862, 7.107, 8.338], [10.7, 14.328, 5.375], [2.833, 1.259, 7.762], [13.562, 2.361, 9.325], [7.495, 1.108, 10.071], [2.576, 1.547, 4.073], [0.253, 10.792, 0.665], [14.158, 9.147, 2.338], [0.428, 0.934, 12.652], [7.16, 9.32, 7.73], [11.275, 7.791, 10.916], [10.649, 2.307, 2.683], [9.16, 1.423, 6.461], [2.441, 9.38, 7.078], [13.752, 4.369, 2.836], [6.703, 4.808, 14.348], [6.414, 8.448, 11.497], [2.944, 11.695, 3.654], [12.078, 3.602, 13.29], [3.562, 13.541, 13.245], [10.822, 4.747, 5.732], [3.021, 12.254, 9.004], [7.131, 8.172, 1.282], [10.381, 5.379, 1.522], [9.705, 6.675, 6.288], [4.869, 4.063, 6.452], [3.276, 0.59, 0.699], [0.556, 9.517, 10.729], [7.112, 3.844, 7.579], [2.985, 6.135, 0.735], [12.734, 0.965, 7.625], [4.008, 0.755, 11.672], [14.206, 11.355, 4.869], [12.532, 7.761, 1.422], [3.335, 3.702, 8.029], [12.222, 11.365, 6.031], [10.368, 4.354, 10.004], [3.649, 7.405, 6.853], [3.276, 4.547, 2.437], [4.588, 7.0, 8.993], [14.2, 13.502, 7.978], [6.615, 12.759, 4.811], [3.921, 4.634, 11.843], [13.743, 13.83, 2.598], [0.263, 4.091, 5.052], [6.048, 14.072, 8.956], [6.766, 0.018, 2.004], [10.131, 0.089, 3.106], [11.267, 10.337, 13.139], [9.099, 1.323, 13.819], [13.945, 5.169, 8.25], [6.272, 9.094, 5.442], [1.826, 1.433, 10.846], [10.879, 14.23, 11.686], [0.497, 1.802, 5.218], [2.108, 4.922, 13.331], [12.655, 13.066, 10.715], [13.903, 6.93, 14.044], [14.383, 13.072, 12.342], [3.957, 11.204, 7.152], [0.44, 5.37, 10.439], [6.665, 1.945, 3.458], [6.262, 11.876, 0.59], [11.479, 11.875, 0.458], [8.014, 11.942, 11.595], [9.778, 12.506, 8.091], [4.046, 0.715, 5.973], [10.567, 10.8, 2.368], [0.494, 2.862, 1.517], [13.363, 1.112, 1.035], [14.266, 7.211, 7.135], [5.165, 8.331, 2.589], [12.964, 10.495, 8.126], [4.587, 8.158, 12.945], [2.411, 9.918, 14.4], [8.12, 9.738, 12.448], [7.836, 10.709, 4.687], [9.072, 10.971, 9.669], [9.979, 7.015, 12.743], [6.852, 0.878, 14.214], [10.193, 8.211, 4.528], [8.832, 5.15, 11.584]]}}, "notes_on_the_results": {"why_null": "Values of hse06_gap_between_levels_at_gamma_ev that aren't known to be sound are left out. Values of youngs_modulus_gpa, bulk_modulus_gpa and shear_modulus_gpa that aren't known to be sound are left out."}, "run_times": ["melt and quench on a learned NEP in LAMMPS, and an anneal on PET-MAD-S 1.6, of which only 4 hot melts are used here, 6 runs (100 atoms): 1,015 to 1,211 s each on 4 vCPUs (AMD EPYC).", "r²SCAN+rVV10 dynamics in the DFT code, for one of a quench's four stages, 16 runs (100 atoms): 167 to 252 s each on one H100.", "r²SCAN+rVV10 relaxation, 4 runs (100 atoms): 157 to 282 s each on 8 vCPUs (AMD EPYC, Intel Xeon).", "r²SCAN optical spectrum and HSE06 levels in the DFT code, 4 runs (100 atoms): 115 to 415 s each on 16 vCPUs (AMD EPYC, Intel Xeon).", "r²SCAN+rVV10 elastic constants in the DFT code, with the ions' moves proposed by the learned potential PET-MAD-S 1.6, 4 runs (100 atoms): 204 to 325 s each on 16 vCPUs (AMD EPYC, Intel Xeon).", "r²SCAN response to a field in the DFT code, 3 runs (100 atoms): 20 to 25 s each on one H100.", "r²SCAN+rVV10 force constants in the DFT code, along moves proposed by the learned potential PET-MAD-S 1.6, 3 runs (100 atoms): 130 to 229 s each on 16 vCPUs (AMD EPYC, Intel Xeon)."]}